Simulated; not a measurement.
{"formula": "Ta6Mo", "space_group": "R-3m", "property": "optical response and colour of a metal", "method": {"name": "r²SCAN", "program": "dft", "known_error": "In our tests on 21 metals, its reflectance near 633 nm missed the measured one by 4 percentage points in the median, but by 19 to 28 in copper, TiN and AuAl₂, and in an earlier test by 38 in VN."}, "notes": ["The spectrum is that of independent particles, without local fields or spin–orbit coupling. The free electrons' damping isn't calculated, but taken as 0.1 eV. The transitions between bands are smeared by 0.1 eV, and their lifetimes, which would smooth peaks and dips, are left out.", "A reflectance is a flat surface's at normal incidence, and the colour is that of its mirror reflection in daylight. They and ε are means over polarisations. The film is free-standing and has that mean ε, and the sunlight is AM1.5G. The sphere is far smaller than the wavelength, and a value for a range is a mean over photon energy.", "The lowest plasmon is taken as the first energy at which ε₁ rises through zero with an ε₂ under 2, or under 5 if that zero is sharp. The strongest peak of energy loss can lie far higher. Over 8 eV ε₁ often grazes zero, so the plasmon can be many eV wide, and another zero could have counted. Its energy hasn't been tested against measurement."], "structure": {"cell": {"a": 4.656, "c": 19.739}, "sites": [["Ta", "6c", 0, 0, 0.1408], ["Ta", "6c", 0, 0, 0.2874], ["Ta", "6c", 0, 0, 0.4306], ["Mo", "3a", 0, 0, 0]], "relaxed_in": "r²SCAN", "starting_structure": "a calculated one from the Alexandria database"}, "values": {"unscreened_plasma_energy_of_free_electrons_eV": 6.59, "least_unscreened_plasma_energy_over_polarisations_eV": 6.36, "polarisation_of_plasmon_and_onset": "none, as they are those of the mean ε", "lowest_plasmon_eV": 22.55, "interband_onset_eV": null, "reflectance_percent": {"450 nm": 48, "550 nm": 46, "633 nm": 47, "650 nm": 48}, "permittivity_at_633_nm": {"ε1": -0.57, "ε2": 13}, "interband_ε2": {"0.5 eV": 107, "0.75 eV": 34, "1 eV": 15, "1.25 eV": 10, "1.5 eV": 9.6, "2 eV": 13, "3 eV": 17, "5 eV": 17}, "plasmonic_quality_−ε1/ε2_at_633_nm": 0.05, "colour_CIELAB": {"L*": 74, "a*": 1, "b*": -1, "C*": 2}, "sunlight_absorbed_by_an_opaque_piece_percent": 33, "daylight_through_a_10_nm_film_percent": 30, "width_of_hyperbolic_range_eV": 0.0, "absorption_of_a_small_sphere_in_water_um2_per_um3": {"400 to 700 nm": 15, "700 to 1350 nm": 5.2}, "mean_interband_ε2_from_800_to_2500_nm": 27}, "ground_state": {"method": "r²SCAN", "program": "dft", "energy_above_hull_meV_per_atom": 29, "magnetic_order": "none"}, "notes_on_the_results": {"notes": ["The free electrons' plasma energy is 6.59 eV (6.7 across c and 6.4 along c). The mean ε₁ first rises through zero at 1.99 eV, but with an ε₂ of 13 that is too damped to count as a plasmon. The lowest zero that is sharp, or has little loss, is the plasmon at 22.55 eV.", "Up to 8 eV, the mean ε₂ of the transitions between bands has local peaks of 17 at 3.2 eV and 19 at 5.5 eV. It is already over 1 at 0.3 eV, the lowest energy that is looked at, so no onset is given. A clear window, in which it stays under 1 just above the plasmon, is looked for only where the plasmon lies under 5 eV.", "Between 0.5 and 5 eV, a small sphere of it in water absorbs with its most prominent peak at 1.83 eV, where its cross-section for each volume is 17 μm² per μm³ and ε is −3.4 + 11i for the polarisation that absorbs most. By 5 eV that cross-section has risen further, to 28. The sphere's plasmon needs ε₁ near −3.5 and a small ε₂.", "From 3.59 eV to 4.18 eV, ε₁ is negative for one polarisation and positive for another, and that is the widest of several such stretches. But to count as hyperbolic it has to be larger in size than ε₂ in both, and no such range is 0.05 eV wide. Within that stretch it comes nearest at 4.13 eV, where ε is 0.58 + 14i across c and −0.58 + 13i along c.", "The remaining notes are on the crystal's structure and ground state.", "Another structure of this formula, one from Alexandria in space group C2/m, lies 20 meV per atom below the crystal."]}, "run_times": {"this_property": ["r²SCAN single point with independent-particle optics (7 atoms, 500 k-points, 121 bands, k·p interpolation between the k-points): 2.6 min on 4 vCPUs (Intel Xeon)."]}}